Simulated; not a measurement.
{"step": "Ta(CH2)(CH3)* → Ta(CH3)* + CH2*", "face": "ε-TaN(10-11)", "about": "Part of a network of reactions for the thermal atomic layer deposition of TaN on itself. The slab was cut from the crystal at rev-vdW-DF2's lattice (a = 5.210, c = 2.913 Å), and is 9.2 Å thick, with its lowest 58% of atoms held and N outermost. In rev-vdW-DF2 it had the lowest surface energy of 12 endings with the film's own formula, of 4 low-index faces that aren't polar, each in its smallest cell. In rev-vdW-DF2's tests of this slab with Cl, CO and an adatom, a finer k-mesh than the energies' moved an energy of adsorption by up to 0.02 eV (0.7%), a wider cell (where the site was the same) by 0.006 eV (0.3%), and more held layers by 0.03 eV (1.1%), where the percentages are of those energies' mean size. Vibrations are taken on a rigid slab, so by the reduced mass the stretch of a bond to one of its N, other than H's, can be a quarter or more too low. The film is taken to be this form of the crystal, though it may grow in another, or be amorphous.", "method": "Plane-wave PAW DFT in our DFT code. rev-vdW-DF2 made the structures and vibrations, from starts that learned potentials proposed, and r²SCAN+rVV10, optB88-vdW and RPBE are single points on those structures. optB88-vdW is close kin to rev-vdW-DF2, so their agreement shows little, and RPBE has no dispersion, so it binds large fragments too weakly. A star marks what is adsorbed. Each fragment is alone in its cell on a clean face, where a film that grows is crowded and rough. Energies are electronic, with no zero-point energy unless they say so. The slab is Ta48N48, with its lowest 56 atoms held, in a cell of 1.12 nm² by 25 Å, with a dipole correction. Its k-mesh is 2×2 shifted for structures and 3×3 shifted for energies, which are extrapolated from a Gaussian smearing of 0.2 eV. Each energy had a search for lower electronic states. rev-vdW-DF2's also tested for a magnet, and the other methods have spin only where it found one. Wavenumbers are with the slab held still, so by the reduced mass the stretch of a bond to one of its atoms is too low, by up to about half where that atom is much the lighter. Reactants and products are each at their lowest found, and apart, from runs that aren't among those timed here. Atoms count as bonded within 1.22 times the sum of their covalent radii plus 0.1 Å, and hollows of different stacking aren't told apart.", "search": "The learned potential PET-MAD began 18 scans and 40 guesses with the bonds half made, and refined the lowest, which it also tried at 24 other places. Another learned potential climbed from 32 copies of the lowest tops. DFT tried 2 of the lowest paths, and a lower one may exist. Moves between sites and conformers are taken to be faster than the step. One calculator jumped between all these structures, which is the likely cause of any warning on its trajectory's energy.", "known_errors": ["Against 15 barriers of small molecules on Ru, Rh, Ir and NiAl, derived from measurements (three are those of functionals that match molecular beams, one of them RPBE), the mean absolute error was 0.41 eV (46% of the mean size) in rev-vdW-DF2, 0.50 (55%) in r²SCAN+rVV10, 0.35 (39%) in optB88-vdW and 0.16 (18%) in RPBE. On average rev-vdW-DF2 put the 7 from the gas 0.56 eV (77%) too low, the 5 splittings on the surface 0.29 eV (31%) too low and the 3 recombinations 0.28 eV (22%) too high. In rev-vdW-DF2, 29 differences between them of over 0.2 eV (0.87 on average) were 58% off, and 86% had the right sign. So rev-vdW-DF2 missed our pass mark (0.2 eV and 25%, with differences under 50% off and 85% right in sign). RPBE met it. Trends between faces are barely tested. No measured case had a halogen, a precursor or a large ligand, or was on Mo or a silicide.", "In all 26 whole reactions that were checked against tabulated enthalpies (of metal halides, carbonyls and RuO₄), all four methods put the way from the gaseous precursor to the film too far uphill, by a mean 1.6 to 1.9 eV a molecule (47% to 57% of the mean size). Their spread doesn't show this error, and how it's shared among the steps is unknown.", "A random 162 steps were searched again on PET-MAD alone, about three times as hard and from another seed. In rev-vdW-DF2 its top was over 0.1 eV lower (about 14% of a typical barrier) in 24, and that much higher in 11. Only 10 of the lower ones were converged saddles that lead to the products, and those were at most 0.5 eV lower.", "As a test of the program alone, VASP made r²SCAN+rVV10 single points on the same structures for 1099 steps of smaller fragments without spin. Its barriers differed from our DFT code's by a mean 0.004 eV (0.6% of their mean size), and by at most 0.03."], "outcome": "The top is a saddle that was converged on DFT's forces, with a negative curvature along its mode. DFT relaxations from its two sides gave the structures before and after it. Those could stop at 0.05 eV/Å, so either may be a shelf and no true minimum.", "top_above_the_reactants_eV": {"rev-vdW-DF2": 0.69, "r²SCAN+rVV10": 0.65, "optB88-vdW": 0.61, "RPBE": 0.44, "range": "0.25 eV, 42% of their mean size (0.08 eV without RPBE)"}, "reaction_energy_eV": {"rev-vdW-DF2": 0.24, "r²SCAN+rVV10": 0.2, "optB88-vdW": 0.17, "RPBE": -0.07, "range": "0.31 eV, 182% of their mean size (0.07 eV without RPBE)", "signs": "differ, but only by RPBE's"}, "rates": {"about": "By transition-state theory, at kT/h over the highest in free energy of the top and the two sides, with no tunnelling, diffusion or count of equivalent paths. Where two fragments meet, a constant is per site, and is to be multiplied by both coverages. The adsorbate's atoms vibrate harmonically on a rigid slab, with imaginary modes and those under 50 cm⁻¹ raised to that, which understates the entropy of what is loosely bound.", "°C": [200, 300, 400], "forward": {"rev-vdW-DF2_zero_point_change_to_the_top_eV": -0.04, "rev-vdW-DF2_prefactor_over_the_top_at_300_°C_per_s": "8.0e+13", "log10_rate_constant_per_s": {"rev-vdW-DF2": [6.9, 8.2, 9.1], "r²SCAN+rVV10": [7.3, 8.5, 9.4], "optB88-vdW": [7.8, 8.9, 9.7], "RPBE": [9.5, 10.4, 10.9], "range": [2.6, 2.2, 1.8], "range_without_RPBE": [0.9, 0.7, 0.6]}}, "backward": {"rev-vdW-DF2_zero_point_change_to_the_top_eV": -0.01, "rev-vdW-DF2_prefactor_over_the_top_at_300_°C_per_s": "4.1e+12", "log10_rate_constant_per_s": {"rev-vdW-DF2": [7.9, 8.8, 9.4], "r²SCAN+rVV10": [7.9, 8.7, 9.3], "optB88-vdW": [8.0, 8.8, 9.4], "RPBE": [7.3, 8.2, 8.9], "range": [0.7, 0.6, 0.5], "range_without_RPBE": [0.1, 0.1, 0.1]}}}, "in_rev-vdW-DF2": {"apart": {"Ta(CH2)(CH3)*": "Ta to 2 N and 4 Ta; C to 2 Ta; C to 1 Ta", "Ta(CH3)*": "Ta to 2 N and 4 Ta", "CH2*": "C to 3 Ta; H to 1 Ta"}, "along_the_path": {"before": {"eV_against_the_top_on_the_structures_mesh": -0.7, "parting_Ta1–C2_Å": 2.3, "bonded": "Ta to 2 N and 4 Ta; C to 2 Ta"}, "top": {"eV_against_the_top_on_the_structures_mesh": 0.0, "parting_Ta1–C2_Å": 3.21, "bonded": "Ta to 2 N and 4 Ta; C to 2 Ta; H to 1 Ta"}, "after": {"eV_against_the_top_on_the_structures_mesh": -0.03, "parting_Ta1–C2_Å": 3.46, "bonded": "Ta to 2 N and 4 Ta; C to 3 Ta; H to 1 Ta"}}, "at_the_top": {"bonds_to_the_slab_Å": {"Ta1–N(s)": [1.99, 2.04], "Ta1–Ta(s)": [2.87, 2.9, 2.98, 3.58], "C2–Ta(s)": [2.12, 2.45], "H3–Ta(s)": [2.21]}, "own_bonds_Å": {"C2–H3": 1.13, "C2–H4": 1.1, "Ta1–C5": 2.16, "C5–H6": 1.11, "C5–H7": 1.1, "C5–H8": 1.1}, "bader_charge_e": -0.02, "bader_charges_e": {"Ta1": 1.39, "C2": -0.93, "H3": -0.01, "H4": 0.04, "C5": -0.54, "H6": -0.0, "H7": 0.0, "H8": 0.01}, "work_function_eV": {"clean": 4.28, "with_it": 4.17}, "d_band_centre_of_the_bonded_atoms_when_clean_eV": 0.92, "largest_move_of_a_slab_atom_Å": 0.18, "wavenumbers_cm-1": "97i 57 76 83 120 165 170 294 368 379 438 512 518 554 695 1128 1320 1349 1362 2665 2860 2954 2990 3039", "structure_Å": "Ta1 0.00 0.00 0.99; C2 -2.96 1.22 0.74; H3 -2.63 2.03 1.47; H4 -3.09 0.34 1.39; C5 0.14 0.45 3.10; H6 0.80 -0.34 3.51; H7 -0.81 0.41 3.67; H8 0.62 1.42 3.31; Ta(s) -1.80 0.37 -1.24; Ta(s) 0.19 3.04 -0.89; Ta(s) 0.27 -2.32 -0.85; N(s) 0.27 0.99 -0.77; Ta(s) 2.44 0.29 -0.49; N(s) -1.29 -1.27 0.18; Ta(s) -3.03 2.92 -0.52"}}, "run_times": ["a search for a fragment's poses with the learned potential PET-MAD (104 atoms): 802 s on 16 vCPUs (Intel Xeon).", "a search for a step's saddles with the learned potential PET-MAD (104 atoms): 904 s on 16 vCPUs (Intel Xeon).", "rev-vdW-DF2 search for a saddle and its ends in our DFT code, with the learned potential PET-MAD choosing the steps (104 atoms): 3,038 s on 16 vCPUs (Intel Xeon).", "rev-vdW-DF2 relaxation of a slab in our DFT code (96 atoms): 72 s on 16 vCPUs (AMD EPYC).", "rev-vdW-DF2 single point on a slab in our DFT code, with a search for lower electronic states, 3 runs (96 to 104 atoms): 51 to 1,628 s each on 16 vCPUs (Intel Xeon).", "r²SCAN+rVV10 single point on a slab in our DFT code, with a search for lower electronic states, 2 runs (96 to 104 atoms): 443 to 514 s each on 16 vCPUs (AMD EPYC, Intel Xeon).", "optB88-vdW single point on a slab in our DFT code, with a search for lower electronic states, 2 runs (96 to 104 atoms): 78 to 212 s each on 16 vCPUs (AMD EPYC, Intel Xeon).", "RPBE single point on a slab in our DFT code, with a search for lower electronic states, 2 runs (96 to 104 atoms): 124 to 153 s each on 16 vCPUs (AMD EPYC, Intel Xeon).", "searches for saddles and their ends with a learned potential, and not DFT (104 atoms): 28 s on one shared H100.", "rev-vdW-DF2 force constants of an adsorbate by finite differences in our DFT code, 2 runs (104 atoms): 648 to 1,205 s each on 16 vCPUs (AMD EPYC, Intel Xeon)."]}